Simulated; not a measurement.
{"formula": "Ba2SeS", "space_group": "Pmmn", "property": "relaxed structure and formation energy", "method": {"name": "r²SCAN+rVV10", "program": "dft", "known_error": "On compounds with a large volume per atom in our tests, it missed measured formation enthalpies by 0.06 eV per atom and volumes by 1.7% on average. Its competing phases and elements may have used one too. Put on one zero, their energies agreed within 0.13 meV per atom in nine of ten, but about one magnetic run in fifty ended in another state."}, "notes": ["A learned potential took the relaxation's first steps, and DFT finished it. No distortion of lower symmetry was looked for, except any that an order of spins or orbitals brings, so the crystal may be unstable against one.", "The hull is built from a list of measured and predicted phases of these elements, in the same method. Most of those were relaxed by a learned potential and then loosely by DFT, which in a few left the potential's cell as it was.", "A label such as Ba1 counts that element's sites, in the structure's order.", "The formation energy is relative to bcc Ba, trigonal Se and orthorhombic S₈.", "The gap in r²SCAN+rVV10 is typically 20 to 30% too narrow, by our tests."], "structure": {"origin_choice": 2, "cell": {"a": 4.592, "b": 6.507, "c": 9.196}, "sites": [["Ba", "2a", 0.25, 0.25, 0.1181], ["Ba", "2a", 0.25, 0.25, 0.632], ["Se", "2b", 0.25, 0.75, 0.6264], ["S", "2b", 0.25, 0.75, 0.1232]], "relaxed_in": "r²SCAN+rVV10", "before_relaxation": {"source": "a calculated one from the Open Quantum Materials Database", "space_group": "Pmmn", "origin_choice": 2, "cell": {"a": 4.645, "b": 6.568, "c": 9.286}, "sites": [["Ba", "2a", 0.25, 0.25, 0.1184], ["Ba", "2a", 0.25, 0.25, 0.6331], ["Se", "2b", 0.25, 0.75, 0.6254], ["S", "2b", 0.25, 0.75, 0.1223]]}}, "values": {"formation_energy_eV_per_atom": -2.416, "energy_above_hull_meV_per_atom": 5, "cohesive_energy_eV_per_atom": 4.97, "band_gap_eV": 2.35, "gap_is_direct": true, "least_direct_gap_eV": 2.35, "density_g_per_cm3": 4.66, "volume_Å3_per_atom": 34.34, "magnetic_order": "none", "dimensions_of_bonding": 3, "is_polar": false, "nearest_neighbours_Å": {"Ba–S": 3.19, "Ba–Se": 3.25}, "neighbours": {"Ba1": "4 S (2 at 3.19 and 2 at 3.25 Å) and 2 Se at 3.29 Å [BaS₄Se₂ octahedron]", "Ba2": "2 S at 3.22 Å and 4 Se (2 at 3.25 and 2 at 3.30 Å) [BaS₂Se₄ octahedron]", "Se": "6 Ba (2 at 3.25, 2 at 3.29 and 2 at 3.30 Å)", "S": "6 Ba (2 at 3.19, 2 at 3.22 and 2 at 3.25 Å)"}, "lowest_mixture_of_other_formulas": [{"formula": "BaS", "space_group": "Fm-3m", "share_of_atoms": 0.5, "formation_energy_eV_per_atom": -2.448, "structure_is_from": "the Materials Project"}, {"formula": "BaSe", "space_group": "Fm-3m", "share_of_atoms": 0.5, "formation_energy_eV_per_atom": -2.395, "structure_is_from": "the Materials Project"}], "energy_above_that_mixture_meV_per_atom": 5}, "notes_on_the_results": {"notes": ["Through its 2 Se and 4 S, Ba1 shares edges with 12 Ba, and corners with 6 Ba (Ba–S/Se–Ba 178 to 180°). Through its 4 Se and 2 S, Ba2 shares edges with 12 Ba, and corners with 6 Ba (Ba–S/Se–Ba 178 to 180°).", "Another structure of this formula, one from Alexandria in space group R-3m, lies 1 meV per atom below the crystal, which counts as a tie, and has nearly the same volume.", "No moments survive from a start with parallel spins.", "The band gap is direct, at Γ. The conduction bands are as low at the zone-boundary point k = (0.5, 0, 0), to within 0.01 eV. Here k is in the reciprocal axes of the conventional cell."]}, "run_times": {"relaxation_and_ground_state": ["The learned potential PET-MAD, first guess at the structure, which DFT may not use (8 atoms): 18 s on 4 vCPUs (Intel Xeon).", "r²SCAN+rVV10 single point, 2 runs (8 atoms): 10 s (36 k-points, spin-polarised) and 18 s (140 k-points) on 4 vCPUs (AMD EPYC).", "r²SCAN+rVV10 relaxation (8 atoms, 36 k-points, 4 steps): 11 s on 4 vCPUs (AMD EPYC).", "r²SCAN+rVV10 single point with band energies (8 atoms, 36 k-points, bands at 78 k-points): 7 s on 16 vCPUs (AMD EPYC).", "r²SCAN+rVV10 single point with band energies (8 atoms, 36 k-points, bands at 15 k-points): 8 s on 4 vCPUs (AMD EPYC).", "Together these used 6.2 vCPU-minutes."]}}